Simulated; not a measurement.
{"formula": "NbGeSb", "space_group": "P4/nmm", "property": "Bader charges", "method": {"name": "r²SCAN, with Bader's analysis of the density", "program": "our DFT code", "known_error": "In our tests on over 100 crystals, our DFT code's and VASP's mean charges of an element differed by 0.01 e in the median, and by about 0.3 e at most, in perchlorates, where our DFT code's match a calculation with all the electrons."}, "notes": ["A Bader charge is not an oxidation state: in a salt it's usually smaller, and in an alloy it also counts how the atoms share the space.", "Our own script averages the atoms' charges, and gives any maximum of the density on a bond between two like atoms of a non-metal or metalloid to those atoms.", "Electrons between the atoms, as in an electride, count as an atom's unless the density has a maximum there.", "The values leave out spin–orbit coupling."], "structure": {"origin_choice": 2, "cell": {"a": 3.731, "c": 8.243}, "sites": [["Nb", "2c", 0.25, 0.25, 0.2455], ["Ge", "2a", 0.75, 0.25, 0], ["Sb", "2c", 0.25, 0.25, 0.6133]], "relaxed_in": "r²SCAN", "starting_structure": "a calculated one from the Materials Project"}, "values": {"mean_charges_e": {"Nb": 0.97, "Ge": -0.44, "Sb": -0.53}, "mean_basin_volumes_Å3": {"Nb": 15.2, "Ge": 17.8, "Sb": 24.4}}, "ground_state": {"method": "r²SCAN", "program": "our DFT code", "energy_above_hull_meV_per_atom": 0, "magnetic_order": "none"}, "run_times": {"this_property": ["Our DFT code, r²SCAN single point with Bader charges (6 atoms, 768 k-points): 18 s on 4 vCPUs (AMD EPYC)."]}}